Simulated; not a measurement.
{"fragment": "AlClF", "formula": "AlClF", "face": "RuAl(100)", "about": "Part of a network of reactions for the thermal atomic layer deposition of RuAl on itself. The slab was cut from the crystal at rev-vdW-DF2's lattice (a = 2.993 Å), and is 8.8 Å thick, with its lowest 57% of atoms held and Al outermost. In rev-vdW-DF2 it had the lowest surface energy of 8 endings of 5 low-index faces that aren't polar, each in its smallest cell, at chemical potentials midway between those of the film's equilibria with its two neighbouring solids. In rev-vdW-DF2's tests of this slab with Cl, CO and an adatom, a finer k-mesh than the energies' moved an energy of adsorption by up to 0.02 eV (0.9%), a wider cell (where the site was the same) by 0.02 eV (0.9%), and more held layers by 0.02 eV (1.2%), where the percentages are of those energies' mean size.", "method": "Plane-wave PAW DFT. rev-vdW-DF2 made the structures and vibrations, from starts that learned potentials proposed, and r²SCAN+rVV10, optB88-vdW and RPBE are single points on those structures. optB88-vdW is close kin to rev-vdW-DF2, so their agreement shows little, and RPBE has no dispersion, so it binds large fragments too weakly. A star marks what is adsorbed. Each fragment is alone in its cell on a clean face, where a film that grows is crowded and rough. Energies are electronic, with no zero-point energy unless they say so. The slab is Al48Ru36, with its lowest 48 atoms held, in a cell of 1.07 nm² by 25 Å, with a dipole correction. Its k-mesh is 2×2 shifted for structures and 3×3 for energies, which are extrapolated from a Gaussian smearing of 0.2 eV. Each energy had a search for lower electronic states. rev-vdW-DF2's also tested for a magnet, and the other methods have spin only where it found one. Free molecules and solids were relaxed in rev-vdW-DF2 too, in cells and meshes of their own, and each method has one cutoff for them and the slab. Atoms count as bonded within 1.22 times the sum of their covalent radii plus 0.1 Å, and hollows of different stacking aren't told apart. Wavenumbers are with the slab held still, so by the reduced mass the stretch of a bond to one of its atoms is too low, by up to about half where that atom is much the lighter.", "search": "The learned potential PET-MAD relaxed 112 starts, which were made by docking it at random sites. It then tried 64 changes to the lowest. Another learned potential relaxed 144 more starts. DFT relaxed 5 of the proposed structures.", "known_errors": ["Against 9 binding energies of H, O and small molecules on Ru, Rh and Ir, derived from measurements, the mean absolute error was 0.33 eV (29% of the mean size) in rev-vdW-DF2, 0.49 (43%) in r²SCAN+rVV10, 0.33 (29%) in optB88-vdW and 0.29 (25%) in RPBE. In rev-vdW-DF2, all of them were too strong. RPBE's error is mostly that of NH₃ and two alkanes, which it binds too weakly or not at all. In rev-vdW-DF2, 7 differences between them of over 0.2 eV (0.61 on average) were 25% off, and 100% had the right sign. So rev-vdW-DF2 missed our pass mark (0.2 eV and 25%, with differences under 50% off and 85% right in sign). Trends between faces are barely tested. No measured case had a halogen, a precursor or a large ligand, or was on Mo or a compound.", "In all 26 whole reactions that were checked against tabulated enthalpies (of metal halides, carbonyls and RuO₄), all four methods put the way from the gaseous precursor to the film too far uphill, by a mean 1.6 to 1.9 eV a molecule (47% to 57% of the mean size). Their spread doesn't show this error, and how it's shared among the steps is unknown.", "A random 75 early fragments were searched again, about three times as hard and from another seed. In rev-vdW-DF2 that found a state over 0.1 eV lower (3% of a mean formation energy) in 6 of them, by at most 0.8 eV. The larger ones among them had had about 50 to 65 starts on PET-MAD, where later ones have 112."], "first_starts_that_became_something_else_on_PET-MAD": {"AlCl* + F*": 1}, "formation_energy_eV": {"reaction": "Al(solid) + HCl(g) + HF(g) → AlClF* + H2(g)", "rev-vdW-DF2": -3.48, "r²SCAN+rVV10": -3.41, "optB88-vdW": -3.78, "RPBE": -2.84, "range": "0.94 eV, 28% of their mean size (0.37 eV without RPBE)", "signs": "agree"}, "in_rev-vdW-DF2": {"bonded": "Al to 2 Al; Cl to 1 Al; F to 1 Al", "bonds_to_the_slab_Å": {"Al1–Al(s)": [2.7, 2.92], "Cl2–Al(s)": [2.41], "F3–Al(s)": [1.86]}, "own_bonds_Å": {"Al1–Cl2": 2.4, "Al1–F3": 1.87}, "bader_charge_e": -1.12, "bader_charges_e": {"Al1": 0.76, "Cl2": -0.9, "F3": -0.98}, "work_function_eV": {"clean": 3.36, "with_it": 3.91}, "largest_move_of_a_slab_atom_Å": 0.14, "poses_and_their_eV_above_it_on_the_structures_mesh": [["Al to 2 Al; Cl to 1 Al; F to 1 Al", 0.0], ["Al to 4 Al and 1 Ru; F to 1 Al", 0.11]], "structure_Å": "Al1 0.00 0.00 2.22; Cl2 2.21 0.87 2.53; F3 0.77 -1.68 1.95; Al(s) -1.67 -0.07 0.10; Al(s) 0.86 -1.83 0.10; Al(s) 2.50 0.74 0.14"}, "run_times": ["a search for a fragment's poses with the learned potential PET-MAD (87 atoms): 327 s on 16 vCPUs (AMD EPYC).", "relaxations with a learned potential, and not DFT (87 atoms): 22 s on one shared H100.", "rev-vdW-DF2 relaxation of a slab, 6 runs (84 to 87 atoms): 28 to 506 s each on 16 vCPUs (AMD EPYC, Intel Xeon).", "rev-vdW-DF2 single point on a slab, with a search for lower electronic states, 3 runs (84 to 87 atoms): 19 to 338 s each on 16 vCPUs (AMD EPYC, Intel Xeon).", "r²SCAN+rVV10 single point on a slab, with a search for lower electronic states, 2 runs (84 to 87 atoms): 89 to 105 s each on 16 vCPUs (AMD EPYC).", "optB88-vdW single point on a slab, with a search for lower electronic states, 2 runs (84 to 87 atoms): 42 to 512 s each on 16 vCPUs (AMD EPYC, Intel Xeon).", "RPBE single point on a slab, with a search for lower electronic states, 2 runs (84 to 87 atoms): 21 to 27 s each on 16 vCPUs (AMD EPYC).", "rev-vdW-DF2 force constants of an adsorbate by finite differences in the DFT code (87 atoms): 232 s on 16 vCPUs (AMD EPYC)."]}